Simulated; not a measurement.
{"formula": "BaGa4O7", "space_group": "Pmn2_1", "property": "point defect", "of": {"defect": "Ni on Ga's site", "site": ["Ga", "4b", 0.249, 0.1871, 0.4841]}, "method": {"name": "HSE06 supercell at one k-point, with the atoms held where r²SCAN left them after a search in PBEsol, and corrected for its size", "program": "VASP 6.6.1, with our DFT code for the band gap and the permittivities, and pydefect 0.10.1 for the correction", "known_error": "Twelve levels of V to Ni in five semiconductors, none an oxide or halide, lay 0.2 eV too near the valence band on average and up to 0.75."}, "notes": ["Where Ni has a partly filled d or f shell, its levels are less sure, since its structures and spins come from semilocal functionals, and a hybrid too can misplace such a shell.", "Only the nearest neighbours are listed, so longer bonds may be left out.", "The remaining notes are on the crystal's structure and ground state.", "The gap in r²SCAN is typically 20 to 30% too narrow, by our tests."], "caution": "Some of these results are doubtful; see the notes after them.", "values": {"host_band_gap_eV": 4.58, "stable_charges": [2, 0, -1], "further_charges_may_be_stable": true, "transition_levels": [{"charges": "+2/0", "above_valence_band_eV": 0.39, "below_conduction_band_eV": 4.19}, {"charges": "0/-1", "above_valence_band_eV": 2.35, "below_conduction_band_eV": 2.23}]}, "structure": {"cell": {"a": 13.109, "b": 5.237, "c": 4.985}, "sites": [["Ba", "2a", 0, 0.1772, 0], ["Ga", "4b", 0.1172, 0.6782, 0.4955], ["Ga", "4b", 0.249, 0.1871, 0.4841], ["O", "2a", 0, 0.8244, 0.3799], ["O", "4b", 0.1265, 0.7232, 0.8597], ["O", "4b", 0.1282, 0.3399, 0.4109], ["O", "4b", 0.2319, 0.8505, 0.3551]], "relaxed_in": "r²SCAN", "starting_structure": "a calculated one from the Alexandria database"}, "ground_state": {"method": "r²SCAN", "program": "our DFT code", "energy_above_hull_meV_per_atom": 37, "magnetic_order": "none"}, "notes_on_the_results": {"notes": ["Charges from +3 to −3 were calculated, in a supercell of 96 atoms whose images lie 10.5 Å apart. There, at one mean-value k-point, away from Γ, VASP relaxed 39 defect structures with PBEsol, and then, with r²SCAN, the best at each charge that the defect held. A relaxation stops, often at its first step in the second functional, once it is predicted to gain under 4 meV more in the first or 8 meV in the second, and that gain is counted. One that runs out of steps may have up to 50 meV left. The size correction (after Kumagai and Oba) uses a static permittivity of 10.8 to 15.2 by axis. Of two sites it is on the one that is lowest at a charge of −1, by 0.05 eV in PBEsol. Its other charges were started only there, and on another site its levels may differ.", "VASP then ran HSE06 on six of the defect's structures and on the perfect cell, with the atoms held. Those are the states that were stable in r²SCAN or might become so, with any other spin that lay lowest in PBEsol but that neither of the two could hold, and the hybrid hasn't tested any other charge. The valence-band top is the perfect cell's highest level, moved by r²SCAN's step from its k-point to the true top, and the gap of 4.6 eV is HSE06's by our DFT code.", "As the Fermi level rises through the gap, the defect's charge goes from +2 to 0, then −1. (+2/0) lies 0.39 eV above the valence-band top and 4.19 eV below the conduction-band bottom. It takes more than one electron at once, but there the charge +1 lies 0.07 eV higher, so near that a negative U isn't shown. (0/−1) lies 2.35 eV above the valence-band top and 2.23 eV below the conduction-band bottom.", "Counting from the valence-band top, the study from r²SCAN's energies, in the same gap, has (+3/+1) at 0.09 eV; (+1/0) at 0.95 eV; (0/−1) at 2.72 eV.", "At a charge of −1, with two unpaired electrons and 90% of the atoms' spin on one Ni, it has 4 O at 1.91 to 1.99 Å, where Ga had 4 O at 1.81 to 1.89 Å. At a charge of 0, with three unpaired electrons and 71% of the atoms' spin on one Ni, it has 4 O at 1.80 to 1.91 Å, where Ga had 4 O at 1.81 to 1.89 Å. At a charge of +2, with one unpaired electron and 76% of the atoms' spin on one Ni, it has 4 O at 1.73 to 1.95 Å, where Ga had 4 O at 1.81 to 1.89 Å (of which 1 O is now 2.12 Å away), and lies 0.7 Å off the site, and one O atom has moved 2.2 Å off its site, and two O have formed a bond of 1.49 Å.", "At a charge of +3, HSE06 leaves a force of 1.2 eV/Å, net of any in the perfect cell, on an atom of a localised state that misses being stable by 0.21 eV, so that state might gain up to some tenths of an eV by relaxing.", "In r²SCAN another spin lay about as low at a charge of +1. The hybrid may not have been run with that spin, so such a charge may be more stable than it seems here.", "In the study in r²SCAN, the last hole at a charge of +2 is bound hardly more deeply, if at all, than one that traps itself in the perfect crystal, which gains 0.92 eV with its self-interaction avoided. So it may belong or pass to the host, and that charge may not be stable. HSE06 often makes so wide a gap too narrow, by a few tenths of an eV or, in the widest, by over 2 eV, so levels may lie further from one edge or both than is given, and one just inside the true gap may be missed.", "The remaining notes are on the crystal's structure and ground state.", "The crystal lies 37 meV per atom above another structure of this formula, one built by analogy with a form of BaFe₄O₇, in space group P6_3/m."]}, "run_times": {"this_property": ["Our DFT code, r²SCAN single point (24 atoms, 32 k-points): 17 s on 4 vCPUs (AMD EPYC).", "Our DFT code, HSE06 single point (24 atoms, 18 k-points): 84 s on 16 vCPUs (AMD EPYC).", "Our DFT code, r²SCAN single point with band energies (24 atoms, 64 k-points, bands at 4 k-points): 24 s on 4 vCPUs (AMD EPYC).", "Our DFT code, r²SCAN DFPT Γ-point phonons, permittivity and Born charges with their ground state (24 atoms, 32 k-points, further k-points of its own for the field's response): 2.0 min on 16 vCPUs (AMD EPYC).", "pydefect, finite-size charge corrections, 47 runs: 2 to 3 s each on 4 vCPUs (AMD EPYC), summing to 2.0 min.", "Its runs, timed or not, include those on the perfect crystal, and the semilocal search for the defect's structures."]}}